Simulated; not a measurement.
{"formula": "MnCrI4", "space_group": "C2/m", "property": "effective masses", "method": {"name": "r²SCAN+U+rVV10 without spin–orbit coupling or phonons, as the bare bands' conductivity masses, averaged over each edge's carriers at 300 K", "program": "The DFT code and BoltzTraP2 26.3.1", "known_error": "We have no test on magnets, whose masses depend strongly on the functional and the U."}, "notes": ["The layers lie in the bc plane.", "A carrier's mass is the harmonic mean over directions.", "The distance to the next band is the least at one k-point, among the states within 0.1 eV of the edge.", "A density-of-states mass is that of one band with both spins which would hold as many carriers.", "Spin–orbit coupling on its heavy atoms can change the masses markedly.", "The moments are held in their order, which a real crystal may have lost at 300 K. Another order, even of nearly the same energy, can halve or double a heavy mass.", "These masses can depend strongly on the U, and with the same U two codes differed by a quarter in one of our tests. Real carriers in such a crystal may hop as small polarons, which are left out.", "Coordinates of k are in the reciprocal axes of the conventional cell.", "The remaining notes are on the crystal's structure and ground state.", "In our tests on five chlorides and bromides, the gap in r²SCAN with a U was up to 1.5 eV too narrow.", "r²SCAN+U+rVV10 can choose the wrong magnetic order, or give one to a crystal that really has none."], "caution": "Some of these results are doubtful; see the notes after them.", "values": {"electron_mass_mₑ": 0.9, "electron_masses_by_direction_mₑ": {"at 20° from [10−1]": 0.75, "along b": 0.84, "at 23° from the normal to the bc plane": 1.2}, "electron_mass_within_layers_mₑ": 0.82, "electron_density_of_states_mass_mₑ": 0.56, "effective_density_of_conduction_states_at_300_K_per_cm3": 1.1e+19, "conduction_bottom_at": "zone-boundary point k = (0, 0, 0.5)", "distance_to_the_next_conduction_band_of_its_spin_eV": 1.59, "distance_to_the_conduction_bottom_of_the_other_spin_eV": 1.63, "hole_mass_mₑ": 0.94, "hole_masses_by_direction_mₑ": {"along b": 0.39, "at 3° from a": 1.8, "at 3° from the normal to the ab plane": 12}, "hole_mass_within_layers_mₑ": 0.72, "hole_density_of_states_mass_mₑ": 1.2, "effective_density_of_valence_states_at_300_K_per_cm3": 3.2e+19, "valence_top_at": "zone-boundary point k = (1, 0, −0.5)", "distance_to_the_next_valence_band_of_its_spin_eV": 1.43, "distance_to_the_valence_top_of_the_other_spin_eV": 1.09}, "structure": {"cell": {"a": 15.481, "b": 4.199, "c": 7.016, "beta": 118.48}, "sites": [["Mn", "2a", 0, 0, 0], ["Cr", "2d", 0, 0.5, 0.5], ["I", "4i", 0.123, 0, 0.4563], ["I", "4i", 0.3803, 0, 0.0557]], "relaxed_in": "r²SCAN+U+rVV10 (U = 1.7 eV on Mn and 1 eV on Cr)", "starting_structure": "a calculated one from the Alexandria database"}, "ground_state": {"method": "r²SCAN+U+rVV10", "program": "dft", "energy_above_hull_meV_per_atom": 16, "magnetic_order": "ferrimagnetic", "kind_of_order_is_decided_in_this_method": false}, "notes_on_the_results": {"notes": ["The gap of these bands, 0.35 eV, is well under HSE06's, 1.56, but HSE06 can overstate the gaps of such compounds, so either may be the nearer.", "The real crystal may be a metal, without these band edges.", "The remaining notes are on the crystal's structure and ground state.", "The magnetic order is undecided, since the lowest states are too close to rank with confidence.", "The gap depends on the order: in r²SCAN+U+rVV10 and on the same k-points, another state, with opposed spins and no net moment, has a gap that is 0.14 eV wider."]}, "run_times": {"this_property": ["r²SCAN+U+rVV10 single point with band energies, 5 runs (6 atoms, 192 k-points, spin-polarised): from 8 s (bands at 85 k-points) to 30 s (bands at 320 k-points) on 16 vCPUs, summing to 90 s.", "BoltzTraP2, band interpolation and Boltzmann transport (6 atoms, 2 bands, 585 irreducible k-points): 9 s on 4 vCPUs (AMD EPYC).", "Together these used 25 vCPU-minutes."]}}